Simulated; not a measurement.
{"solid": "V3Si", "about": "A crystal that was calculated as a possible film or rival in conductors' atomic layer deposition. It may be unstable, or no solid at these temperatures. It was relaxed from a database's structure, with no shaking. No other forms were searched, so this needn't be the lowest or the usual one.", "method": "Plane-wave PAW DFT, with no Hubbard U or spin–orbit coupling. rev-vdW-DF2 made the structures, and the other functionals are single points on those. Each energy had a search for lower electronic states, and is extrapolated to no smearing. optB88-vdW is close kin to rev-vdW-DF2, so their agreement shows little, and RPBE has no dispersion, which leaves layered and molecular crystals strained or unbound. Every functional's thermal terms come from rev-vdW-DF2's harmonic phonons (by phonopy), at a fixed volume, with no electronic, magnetic or configurational entropy. Melting, sublimation and other changes of phase are ignored.", "lab_check": "Against 26 measured enthalpies of formation of silicides and aluminides, the mean absolute error was 0.032 eV an atom (5.9% of the mean size) in rev-vdW-DF2, 0.046 (8.6%) in r²SCAN+rVV10, 0.049 (9.1%) in optB88-vdW and 0.026 (4.8%) in RPBE. In rev-vdW-DF2, 226 differences between them of over 0.1 eV an atom (0.29 on average) were 15% off, and 100% had the right sign. So rev-vdW-DF2 met our pass mark (0.07 eV an atom and 15%, with differences under 50% off and 85% right in sign). Other solids weren't checked.", "formation_in_eV_an_atom": {"from": "solid V and solid Si", "static_energy": {"rev-vdW-DF2": -0.449, "r²SCAN+rVV10": -0.521, "optB88-vdW": -0.403, "RPBE": -0.452}, "agreement_on_that": "The methods agree on the sign, and range over 0.12 eV an atom, or 26% of their mean.", "enthalpy_at_298_K": {"rev-vdW-DF2": -0.45, "r²SCAN+rVV10": -0.521, "optB88-vdW": -0.403, "RPBE": -0.453}, "free_energy_at_200_°C": {"rev-vdW-DF2": -0.439, "r²SCAN+rVV10": -0.511, "optB88-vdW": -0.393, "RPBE": -0.442}, "free_energy_at_300_°C": {"rev-vdW-DF2": -0.437, "r²SCAN+rVV10": -0.509, "optB88-vdW": -0.391, "RPBE": -0.44}, "free_energy_at_400_°C": {"rev-vdW-DF2": -0.435, "r²SCAN+rVV10": -0.506, "optB88-vdW": -0.389, "RPBE": -0.438}}, "in_rev-vdW-DF2": {"space_group": "Pm-3n (223)", "volume_in_Å³_an_atom": 12.8, "shortest_distances_in_Å": {"Si–V": 2.615, "V–V": 2.339}, "structure": {"cell": {"a_Å": 4.678, "b_Å": 4.678, "c_Å": 4.678, "alpha": 90.0, "beta": 90.0, "gamma": 90.0}, "fractional_positions": "V 0.2500 0.0000 0.5000; V 0.7500 0.0000 0.5000; V 0.0000 0.5000 0.2500; V 0.0000 0.5000 0.7500; V 0.5000 0.7500 0.0000; V 0.5000 0.2500 0.0000; Si 0.0000 0.0000 0.0000; Si 0.5000 0.5000 0.5000"}, "phonons": {"atoms_in_the_supercell": 32, "highest_in_cm⁻¹_with_no_LO–TO_splitting": 346, "zero_point_energy_in_eV_an_atom": 0.041, "entropy_at_298_K_in_J/K_a_mole_of_formula_units": 104.9}}, "moments_in_μB": {"r²SCAN+rVV10": {"largest_on_an_atom": 0.24, "net_a_formula_unit": 0.74}}, "doubts": ["Only collinear magnetic orders that fit this cell were searched."], "run_times": ["rev-vdW-DF2 relaxation of a crystal (8 atoms): 31 s on 16 vCPUs (Intel Xeon).", "rev-vdW-DF2 single point, with a search for lower electronic states (8 atoms): 45 s on 16 vCPUs (AMD EPYC).", "r²SCAN+rVV10 single point, with a search for lower electronic states (8 atoms): 88 s on 16 vCPUs (Intel Xeon).", "optB88-vdW single point, with a search for lower electronic states (8 atoms): 27 s on 16 vCPUs (Intel Xeon).", "RPBE single point, with a search for lower electronic states (8 atoms): 19 s on 16 vCPUs (Intel Xeon).", "rev-vdW-DF2 forces for phonopy's finite displacements, in the DFT code (32 atoms): 38 s on 16 vCPUs (AMD EPYC)."]}